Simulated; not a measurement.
{"formula": "Sr2ScGaO5", "space_group": "Ima2", "property": "Bader charges", "method": {"name": "r²SCAN, with Bader's analysis of the density", "program": "our DFT code", "known_error": "In our tests on over 100 crystals, our DFT code's and VASP's mean charges of an element differed by 0.01 e in the median, and by about 0.3 e at most, in perchlorates, where our DFT code's match a calculation with all the electrons."}, "notes": ["A Bader charge is not an oxidation state: in a salt it's usually smaller, and in an alloy it also counts how the atoms share the space.", "Our own script averages the atoms' charges, and gives any maximum of the density on a bond between two like atoms of a non-metal or metalloid to those atoms.", "The remaining notes are on the crystal's structure and ground state.", "The gap in r²SCAN is typically 20 to 30% too narrow, by our tests."], "values": {"mean_charges_e": {"Sr": 1.6, "Sc": 2.07, "Ga": 1.87, "O": -1.43}, "mean_basin_volumes_Å3": {"Sr": 16.7, "Sc": 8.2, "Ga": 9.5, "O": 15.3}}, "structure": {"cell": {"a": 15.11, "b": 5.925, "c": 5.697}, "sites": [["Sr", "8c", 0.1116, 0.0205, 0], ["Sc", "4a", 0, 0, 0.4937], ["Ga", "4b", 0.25, 0.5722, 0.0237], ["O", "4b", 0.25, 0.6593, 0.3445], ["O", "8c", 0.012, 0.7465, 0.2458], ["O", "8c", 0.1441, 0.0663, 0.472]], "relaxed_in": "r²SCAN", "starting_structure": "a calculated one from the Materials Project"}, "ground_state": {"method": "r²SCAN", "program": "our DFT code", "energy_above_hull_meV_per_atom": 0, "magnetic_order": "none"}, "run_times": {"this_property": ["Our DFT code, r²SCAN single point with Bader charges (18 atoms, 147 k-points): 48 s on 4 vCPUs (AMD EPYC)."]}}